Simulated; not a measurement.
{"formula": "Ca3AlAs3", "space_group": "Pnma", "property": "Seebeck coefficient against doping and temperature", "of": {"carriers": "electrons"}, "method": {"name": "Boltzmann equation at a constant relaxation time, on HSE06's bands with spin–orbit coupling, as our own script fitted them to its levels and r²SCAN's", "program": "The DFT code and BoltzTraP2 26.3.1", "known_error": "In our only tests with gaps over 1 eV in r²SCAN, on three oxides and TiCoSb, whose gaps reach 2.2 eV, it fell short of all 14 measured coefficients, typically by a third. Our checks add no k-points between the lines that a note describes, so a value can occasionally be off by several times what they show, above all where many bands cross near an edge, as in a supercell."}, "notes": ["Each mass is that of one parabolic band with as many electrons and the same conductivity or Seebeck coefficient.", "The values without an axis are for grains of all orientations side by side.", "While one sign of carrier conducts, the coefficient depends on how the relaxation time changes with energy, and not on its length. The second set of values has scattering in proportion to the density of states, which in doped crystals missed measurements by more, nearly always falling short, and sometimes had the wrong sign.", "The highest power factor is sought among the dopings of 10¹⁷ to 10²¹ per cm³ that give the coefficient the carriers' own sign, and leave the Fermi level within 0.5 eV of the gap.", "Doping only moves the Fermi level in the static crystal's bands, which is crude at 10²¹ per cm³. Phonon drag and polarons are left out, and whether the crystal can be so doped or so heated isn't calculated."], "caution": "Some of these results are doubtful; see the notes after them.", "values": {"net_doping_per_cm3": [1e+18, 1e+19, 1e+20, 1e+21], "seebeck_coefficient_microvolt_per_K": {"300 K": [-410, -218, -71, null], "600 K": [-499, -303, -127, null], "900 K": [-550, -353, -167, null]}, "seebeck_coefficient_with_scattering_by_density_of_states_microvolt_per_K": {"300 K": [-366, -178, -46, null], "600 K": [-452, -258, -89, null], "900 K": [-501, -305, -122, null]}, "seebeck_coefficient_by_axis_microvolt_per_K": {"a": {"300 K": [-410, -219, -69, null], "600 K": [-496, -299, -119, null], "900 K": [-537, -339, -147, null]}, "b": {"300 K": [-409, -218, -71, null], "600 K": [-500, -304, -129, null], "900 K": [-554, -357, -172, null]}, "c": {"300 K": [-413, -222, -71, null], "600 K": [-500, -304, -122, null], "900 K": [-543, -346, -156, null]}}, "conductivity_over_relaxation_time_1e18_per_ohm_m_s": {"300 K": [0.084, 0.84, 8.2, null], "600 K": [0.083, 0.82, 8.0, null], "900 K": [0.08, 0.8, 7.7, null]}, "conductivity_over_relaxation_time_by_axis_1e18_per_ohm_m_s": {"a": {"300 K": [0.043, 0.43, 4.2, null], "600 K": [0.042, 0.42, 4.0, null], "900 K": [0.039, 0.39, 3.6, null]}, "b": {"300 K": [0.19, 1.9, 18, null], "600 K": [0.19, 1.9, 18, null], "900 K": [0.18, 1.8, 18, null]}, "c": {"300 K": [0.019, 0.19, 2.0, null], "600 K": [0.019, 0.19, 1.9, null], "900 K": [0.019, 0.18, 1.8, null]}}, "undoped_seebeck_coefficient_microvolt_per_K": {"600 K": -519, "900 K": -446}, "undoped_seebeck_coefficient_with_scattering_by_density_of_states_microvolt_per_K": {"600 K": -688, "900 K": -596}, "undoped_seebeck_coefficient_by_axis_microvolt_per_K": {"a": {"600 K": -381, "900 K": -336}, "b": {"600 K": -755, "900 K": -577}, "c": {"600 K": 351, "900 K": 107}}, "undoped_conductivity_over_relaxation_time_1e18_per_ohm_m_s": {"600 K": 1.9e-05, "900 K": 0.0022}, "undoped_conductivity_over_relaxation_time_by_axis_1e18_per_ohm_m_s": {"a": {"600 K": 1e-05, "900 K": 0.0012}, "b": {"600 K": 3.8e-05, "900 K": 0.0046}, "c": {"600 K": 8.6e-06, "900 K": 0.00086}}, "undoped_carriers_of_each_sign_per_cm3": {"600 K": 160000000000000.0, "900 K": 2.1e+16}, "fermi_level_above_the_conduction_band_bottom_eV": {"300 K": [-0.06, 0.01, 0.14, null], "600 K": [-0.17, -0.05, 0.13, null], "900 K": [-0.3, -0.12, 0.1, null]}, "conductivity_mass_in_electron_masses": {"300 K": [0.34, 0.34, 0.34, null], "600 K": [0.34, 0.34, 0.35, null], "900 K": [0.35, 0.35, 0.36, null]}, "seebeck_mass_in_electron_masses": {"300 K": [0.52, 0.52, 0.52, null], "600 K": [0.52, 0.52, 0.52, null], "900 K": [0.52, 0.52, 0.51, null]}, "highest_power_factor_over_relaxation_time_1e10_W_per_m_K2_s": {"300 K": 4.8, "600 K": 13, "900 K": 22}, "doping_at_that_power_factor_per_cm3": {"300 K": 3e+19, "600 K": 9e+19, "900 K": 1e+20}, "seebeck_coefficient_at_that_power_factor_microvolt_per_K": {"300 K": -132, "600 K": -137, "900 K": -148}, "gap_of_these_bands_eV": 1.26}, "structure": {"cell": {"a": 12.234, "b": 4.194, "c": 13.418}, "sites": [["Ca", "4c", 0.0678, 0.25, 0.1061], ["Ca", "4c", 0.2725, 0.25, 0.2876], ["Ca", "4c", 0.3526, 0.25, 1.0001], ["Al", "4c", 0.0597, 0.25, 0.7026], ["As", "4c", 0.0416, 0.25, 0.351], ["As", "4c", 0.1022, 0.25, 0.8847], ["As", "4c", 0.2452, 0.25, 0.6251]], "relaxed_in": "r²SCAN", "starting_structure": "a calculated one from the Materials Project"}, "ground_state": {"method": "r²SCAN", "program": "dft", "energy_above_hull_meV_per_atom": 0, "magnetic_order": "none"}, "notes_on_the_results": {"notes": ["The bands are r²SCAN's, corrected by a fit to HSE06's own levels at 34 k-points. Near the edges the fit misses a point that is left out of it by about 2 meV, on average.", "The bands have a gap of 1.26 eV, against a gap of 1.01 eV in r²SCAN with spin–orbit coupling.", "The sums count the calculated bands' states within 1.2 eV of the band edges, with BoltzTraP2's limit on the Fermi function's argument (fd._FD_XMAX) set to 60. For the second set, our script finds the mean squared velocity at each energy in bins of 0.005 meV, on up to eight randomly shifted k-meshes.", "BoltzTraP2 interpolated the bands from 212 k-points that symmetry leaves distinct, and misses further points near the edges by about 2 meV. The crystal's lattice planes lie up to 13.4 Å apart, so each k-point near a band edge was put on a line of 12 across the zone, at right angles to those planes. As a check, the sums were repeated with lines of half as many, and with a Fourier series that is smoother from one line to the next, each time with other random shifts. That changes the given tables of Seebeck coefficients and conductivities by 5% or less, with a coefficient's size taken as at least 86 μV/K and at most 500.", "The undoped values hang on the gap, and the coefficient above all on the assumption that electrons and holes have the same relaxation time. At 600 and 900 K they hold only for a perfect crystal, since a real one's defects can outnumber so few carriers. At 300 K so few carriers cross the gap that they aren't given.", "A null Seebeck coefficient at one doping is where the Fermi level would lie over 0.5 eV beyond the gap, which wasn't calculated.", "The remaining notes are on the crystal's structure and ground state.", "Learned potentials relaxed some other structures of this formula and put them higher, and DFT didn't calculate them, so one may still be lower.", "At its size, the gap in r²SCAN is typically 20 to 40% too narrow, by our tests, and can be under half the real one."]}, "run_times": {"this_property": ["r²SCAN+SOC single point with band energies, 6 runs (28 atoms, 12 k-points): from 29 s (bands at 4 k-points) to 2.7 min (bands at 27 k-points) on 16 vCPUs (Intel Xeon), summing to 10 min.", "Gaussian-process model of a hybrid's correction to the bands, 3 runs: 1 to 2 s each on 4 vCPUs (AMD EPYC), summing to 5 s.", "HSE06+SOC single point with band energies, 5 runs (28 atoms, 6 k-points, bands at 6 k-points, light settings): 1.9 to 5.9 min each on 32 vCPUs, summing to 18 min.", "r²SCAN+SOC single point with band energies, 2 runs (28 atoms, 12 k-points, bands at 40 k-points): 1.9 to 3.4 min each on 16 vCPUs (Intel Xeon).", "BoltzTraP2, band interpolation and Boltzmann transport, 3 runs (28 atoms, 21 bands): from 14 s to 16 s (both of those: 212 irreducible k-points) on 4 vCPUs (AMD EPYC), summing to 45 s.", "Together these used 14 vCPU-hours."]}}